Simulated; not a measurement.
{"formula": "LaRh3", "space_group": "P6_3/mmc", "property": "Bader charges", "method": {"name": "r²SCAN, with Bader's analysis of the density", "program": "our DFT code", "known_error": "In our tests on over 100 crystals, our DFT code's and VASP's mean charges of an element differed by 0.01 e in the median, and by about 0.3 e at most, in perchlorates, where our DFT code's match a calculation with all the electrons."}, "notes": ["Sites are numbered by element in the order of the structure's list, and are given only where an element's atoms differ by 0.05 e or more.", "A Bader charge is not an oxidation state: in a salt it's usually smaller, and in an alloy it also counts how the atoms share the space.", "Our own script averages the atoms' charges, and gives any maximum of the density on a bond between two like atoms of a non-metal or metalloid to those atoms.", "Electrons between the atoms, as in an electride, count as an atom's unless the density has a maximum there."], "values": {"mean_charges_e": {"La": 1.47, "Rh": -0.49}, "charges_of_unlike_sites_e": {"La1": 1.58, "La2": 1.41, "Rh1": -0.67, "Rh2": -0.28, "Rh3": -0.35, "Rh4": -0.52}, "mean_basin_volumes_Å3": {"La": 19.7, "Rh": 17.5}}, "structure": {"cell": {"a": 5.318, "c": 17.702}, "sites": [["La", "2c", "1/3", "2/3", 0.25], ["La", "4f", "1/3", "2/3", 0.0429], ["Rh", "2a", 0, 0, 0], ["Rh", "2b", 0, 0, 0.25], ["Rh", "2d", "1/3", "2/3", 0.75], ["Rh", "12k", 0.1665, 0.333, 0.6286]], "relaxed_in": "r²SCAN", "starting_structure": "a calculated one from the Materials Project"}, "ground_state": {"method": "r²SCAN", "program": "our DFT code", "energy_above_hull_meV_per_atom": 0, "magnetic_order": "none"}, "run_times": {"this_property": ["Our DFT code, r²SCAN single point with Bader charges (24 atoms, 300 k-points): 27 s on 16 vCPUs (AMD EPYC)."]}}